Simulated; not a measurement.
{"formula": "Ag2CrS2F", "space_group": "P-3m1", "property": "band gap and magnetic moments under pressure", "method": {"name": "r²SCAN, from cells of slightly less and more volume with the shape and atoms relaxed, at 0 K", "program": "dft", "known_error": "In our tests of r²SCAN on nine mostly stiff crystals without moments, the gap's dE/d ln V was on average 1.0 eV from the measured one and its dE/dP 7 meV per GPa, though a soft crystal's error per GPa can be many times that, and those tests say nothing of a magnet's slopes."}, "notes": ["The remaining notes are on the crystal's structure and ground state.", "r²SCAN can choose the wrong magnetic order, or give one to a crystal that really has none."], "caution": "Some of these results are doubtful; see the notes after them.", "structure": {"cell": {"a": 3.542, "c": 9.064}, "sites": [["Ag", "2d", "1/3", "2/3", 0.3431], ["Cr", "1a", 0, 0, 0], ["S", "2d", "1/3", "2/3", 0.8548], ["F", "1b", 0, 0, 0.5]], "relaxed_in": "r²SCAN", "starting_structure": "a calculated one, made by putting other elements into a structure from the Materials Project or the Crystallography Open Database and relaxing it with the learned potential PET-OMat"}, "values": {"gap_slope_with_pressure_meV_per_GPa": 0.9, "gap_slope_with_log_volume_eV": -0.08, "least_direct_gap_slope_with_log_volume_eV": -0.08, "log_moment_slope_with_log_volume": 0.28, "hydrostatic_bulk_modulus_GPa": 83.6}, "ground_state": {"method": "r²SCAN", "program": "dft", "energy_above_hull_meV_per_atom": 202, "band_gap_eV": 0.95, "magnetic_order": "antiferromagnetic", "kind_of_order_is_decided_in_this_method": false}, "notes_on_the_results": {"notes": ["With 2% less and more volume (steps of 0.02 in ln V), and the shape and atoms relaxed, in the same magnetic order, the pressure changes by +1.75 and −1.59 GPa, which is a bulk modulus of 83.6 GPa. Each 1% of volume changes a by 0.23% and c by 0.55%.", "The r²SCAN gap changes by −1 meV when squeezed and by −4 meV when stretched, so dE/d ln V is −0.08 eV and dE/dP is 0.9 meV per GPa. The two sides differ, so that slope is rough.", "The gap stays direct, so the least direct gap has nearly the same slope.", "The integral of the spin density's size, which is 0.57 μB per atom, changes by −0.57% when squeezed and by +0.57% when stretched, so d ln m/d ln V is 0.28.", "A slope of under 1 eV in the volume is within the method's error, so even its sign is unsure.", "The remaining notes are on the crystal's structure and ground state.", "The magnetic order is undecided, since the lowest states are too close to rank with confidence.", "The gap depends on the order: in r²SCAN and on the same k-points, another state, with a net moment of 3.0 μB per formula unit, has a gap that is 0.22 eV narrower.", "Without a U, the gap in r²SCAN of a compound with moments on an open d shell can be several times too narrow."]}, "run_times": {"this_property": ["r²SCAN relaxation in a fixed cell, 7 runs (12 atoms, 242 k-points, spin-polarised): from 10 s (1 step) to 15 s (3 steps) on 16 vCPUs (AMD EPYC), summing to 88 s.", "r²SCAN single point with band energies, 3 runs (12 atoms, 242 k-points, bands at 26 k-points, spin-polarised): 9 to 10 s each on 16 vCPUs (AMD EPYC), summing to 29 s.", "Together these used 31 vCPU-minutes."]}}